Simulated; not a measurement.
{"formula": "RbPu(SO4)2", "space_group": "P2/c", "property": "electric field gradients and quadrupole couplings", "method": {"name": "r²SCAN+U (U = 1 eV on Pu)", "program": "dft", "known_error": "In our tests on 74 crystals, none a known magnet or with a U, 83 quadrupole couplings lay typically 10% from the measured ones, but small ones can be far off, and in four salts with nearly degenerate d orbitals Fe's Mössbauer splittings were mostly 1.6 to 3 times too large."}, "notes": ["The gradients are for atoms at rest. Vzz is the tensor's principal value of largest size. A coupling is the size of eQVzz/h, for the isotope's tabulated quadrupole moment Q (Stone, IAEA, INDC(NDS)-0833, 2021). A site's number counts its element's sites in the structure's order.", "Spin–orbit coupling is left out, which can move the gradients at and beside Pu. In our tests it moved some heavy elements' by next to nothing, and Bi's in Bi₂Se₃ by over half.", "The gradients are those of the magnetic state, whose order, uneven filling of the orbitals or slight distortion can give a site a gradient or an asymmetry that the structure's symmetry forbids. Where it makes a site's atoms differ, the largest is given. An NQR line leaves out the hyperfine field of that order, which would split it.", "The remaining notes are on the crystal's structure and ground state.", "With spin–orbit coupling a gap in r²SCAN+U is usually too narrow, so it needn't be nearer the real one than the gap without.", "r²SCAN+U can choose the wrong magnetic order, or give one to a crystal that really has none."], "caution": "Some of these results are doubtful; see the notes after them.", "values": {"sites": {"Rb": {"Vzz_1e21_V_per_m2": -3.24, "asymmetry": 0.68, "Vzz_axis": "at 36° to its shortest bond (to O)", "isotope": "87Rb", "quadrupole_coupling_size_MHz": 10.5, "highest_NQR_line_MHz": 5.62}, "Pu": {"Vzz_1e21_V_per_m2": null}, "S": {"Vzz_1e21_V_per_m2": -2.98, "asymmetry": 0.87, "isotope": "33S", "quadrupole_coupling_size_MHz": 5.0, "highest_NQR_line_MHz": 2.8}, "O1": {"Vzz_1e21_V_per_m2": 12.6, "asymmetry": 0.1, "isotope": "17O", "quadrupole_coupling_size_MHz": 7.79, "highest_NQR_line_MHz": 2.33}, "O2": {"Vzz_1e21_V_per_m2": 12.9, "asymmetry": 0.15, "isotope": "17O", "quadrupole_coupling_size_MHz": 7.97, "highest_NQR_line_MHz": 2.38}, "O3": {"Vzz_1e21_V_per_m2": 13.7, "asymmetry": 0.04, "isotope": "17O", "quadrupole_coupling_size_MHz": 8.47, "highest_NQR_line_MHz": 2.54}, "O4": {"Vzz_1e21_V_per_m2": 13.5, "asymmetry": 0.17, "isotope": "17O", "quadrupole_coupling_size_MHz": 8.33, "highest_NQR_line_MHz": 2.48}}}, "structure": {"cell": {"a": 8.911, "b": 5.283, "c": 7.941, "beta": 94.94}, "sites": [["Rb", "2e", 0, 0.1999, 0.25], ["Pu", "2f", 0.5, 0.1268, 0.25], ["S", "4g", 0.2765, 0.305, 0.8441], ["O", "4g", 0.1378, 0.2923, 0.9257], ["O", "4g", 0.274, 0.1348, 0.6945], ["O", "4g", 0.3084, 0.4317, 0.2937], ["O", "4g", 0.4112, 0.211, 0.9568]], "relaxed_in": "r²SCAN+U (U = 1 eV on Pu)", "starting_structure": "a guess, made by putting other elements into another crystal's structure, and relaxing or resizing it with learned potentials"}, "ground_state": {"method": "r²SCAN+U", "program": "dft", "energy_above_hull_meV_per_atom": 0, "magnetic_order": "antiferromagnetic"}, "notes_on_the_results": {"notes": ["In 10²¹ V/m², Vzz comes out as +14.2 (asymmetry 0.69) at Pu. That isn't given as a value, since the f shell may be partly filled, and this calculation can't be relied on for which of its orbitals are filled.", "Where the asymmetry is near 1, Vzz's sign and axis say little.", "The remaining notes are on the crystal's structure and ground state.", "The ground state's moments on plutonium are the spins alone, without the orbital moments that spin–orbit coupling brings. The real moments on plutonium, and their order, may be quite different, or they may vanish.", "The electrons with a U may settle in several states, and this is the lowest that a search found in this cell.", "The ground state's band edges weren't searched for again with spin–orbit coupling, so its gap with that may be too wide."]}, "run_times": {"this_property": ["r²SCAN+U single point with electric field gradients (48 atoms, 60 k-points, spin-polarised): 4.1 min on 16 vCPUs (Intel Xeon)."]}}